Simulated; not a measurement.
{"reaction": "GeMe3(StBu) → GeMe3 + StBu", "what": "Loss of StBu from (tert-butanethiolato)trimethylgermane as a radical, in the gas", "ligands": {"Me": "methyl", "StBu": "tert-butanethiolato"}, "about": "Each species is calculated as one uncharged molecule in vacuum, in its lowest form found, whatever its form in a real solid, liquid or vapour. Molecules are chosen to fill series, and some have never been made.", "series": ["Loss of StBu from MMe3(StBu) as a radical, in the gas", "Loss of X from GeMe3X as a radical, in the gas"], "method": {"program": "The DFT code, in Gaussian basis sets, with all electrons and scalar relativity (X2C).", "structures": "Shapes, conformers and spins were searched with the learned potential OrbMol-v2. The lowest few of each spin were then relaxed in PBE0-D3(BJ), which also gave the harmonic vibrations. That used x2c-TZVPPall on C and H, and the energies' basis on other atoms.", "energies": "Single points on those structures, each with a search for lower electronic states, in x2c-TZVPPall (quadruple zeta from K on) with added diffuse functions, and with no counterpoise correction. Open shells are unrestricted, and so is a singlet where that lowers it. Each species has the spin that is lowest in ωB97M-V, which is the main method. ωB97M(2) is a double hybrid.", "CCSD(T)": "On restricted Hartree–Fock orbitals, in x2c-TZVPPall, plus MP2's change on going to x2c-QZVPPall with added diffuse functions. Hf to Hg instead have cc-pwCVTZ-PP and cc-pwCVQZ-PP, with core potentials. The valence is correlated, with any shells just under it, and the rest is frozen. It isn't extrapolated to a complete basis.", "thermal_terms": "An ideal gas at 1 bar, of rigid rotors with PBE0-D3(BJ)'s unscaled harmonic vibrations. The entropy of modes under about 100 cm⁻¹ is damped by Grimme's formula. Only one conformer counts, so entropies and free energies of floppy molecules are rough. All the methods share these terms, and the spin–orbit shift.", "charges_and_bond_orders": "Intrinsic charges and spin populations come from the DFT code's own form of intrinsic atomic orbitals, and bond orders are Wiberg–Mayer indices in similar orbitals.", "spin_orbit_coupling": "Only degenerate radicals' first-order lowering is counted, from their PBE0 orbitals, or for a free atom from the DFT code's built-in PBE atom."}, "check_against_measurements": "This reaction counts as unchecked, as the check had too few cases like it. On 36 measured main-group bond enthalpies (nearly all to H, halogens or alkyls, and none of them to Ga or In), ωB97M-V is off by a mean of 10 kJ/mol (3.1%), and passes the marks that were set beforehand.", "check_of_the_search": "Of 139 random reactions that were searched again, with 2.5 times the effort and other random starts, 0 of 263 species and 2 of 32 saddles came out over 4 kJ/mol lower. The largest fall in a barrier was 41 kJ/mol (13%). The reaction enthalpies moved by a mean of 0.1 kJ/mol (0.04%). That leaves out 1 whose repeat hadn't ended.", "products_less_reactants": {"enthalpy_at_298_K_kJ_per_mol": {"ωB97M-V": 328.0, "PBE0-D3(BJ)": 322.6, "r²SCAN-D4": 314.4, "ωB97M(2)": 334.2, "CCSD(T)": 332.1}, "agreement": "The 5 values agree on its sign. They span 20 kJ/mol, or 6% of ωB97M-V's.", "its_parts_kJ_per_mol": {"ωB97M-V electronic energy": 339.3, "spin–orbit shift": -2.2, "PBE0-D3(BJ) zero-point energy": -10.6, "heating to 298 K": 1.6}, "PBE0-D3(BJ)_entropy_at_298_K_J_per_mol_K": 182, "ωB97M-V_Gibbs_energy_at_1_bar_kJ_per_mol": {"298 K": 274, "500 K": 235, "700 K": 197}, "D3(BJ)_dispersion's_part_of_PBE0's_value_kJ_per_mol": 20.6}, "the_broken_bond_in_PBE0-D3(BJ)": {"ligand": "StBu", "distances_Å": {"Ge–S": 2.232}, "bond_order": 0.93, "relaxed_force_constant_N_per_m": 199, "ligand's_intrinsic_charge_e": -0.22, "ligand's_Bader_charge_e": -0.45, "electronic_energy_to_part_the_unrelaxed_fragments_kJ_per_mol": 335, "their_relaxation_afterwards_kJ_per_mol": {"the rest": -1, "the ligand": -2}}, "ceilings_on_the_rate": {"method": "A rough ceiling, as no path was searched: the equilibrium constant, times the rate at which the two products would rejoin if every collision of hard spheres 5 Å across did so, and at most kT/h. A barrier to rejoining, a change of spin or the need to line up makes the real rate lower, perhaps by powers of ten. It's the forward rate alone, in the high-pressure limit, so a small molecule at a reactor's pressure can be far slower, and a surface far faster. The rates aren't checked against measurements, and an error of 10 kJ/mol changes one 8-fold at 300 °C. The methods share their entropies, whose error can be tenfold too, and isn't in the spread.", "200 °C": {"log10_of_the_rate_per_s": {"ωB97M-V": -16.8, "PBE0-D3(BJ)": -16.2, "r²SCAN-D4": -15.3, "ωB97M(2)": -17.5, "CCSD(T)": -17.3}, "spread_across_methods_in_powers_of_ten": 2.2, "in_ωB97M-V": {"set_by": "the products' parting", "ΔH_kJ_per_mol": 327, "log10_of_the_prefactor_of_exp(−ΔH/RT)_per_s": 19.2}}, "300 °C": {"log10_of_the_rate_per_s": {"ωB97M-V": -10.5, "PBE0-D3(BJ)": -10.0, "r²SCAN-D4": -9.2, "ωB97M(2)": -11.0, "CCSD(T)": -10.9}, "spread_across_methods_in_powers_of_ten": 1.8, "in_ωB97M-V": {"set_by": "the products' parting", "ΔH_kJ_per_mol": 325, "log10_of_the_prefactor_of_exp(−ΔH/RT)_per_s": 19.2}}, "400 °C": {"log10_of_the_rate_per_s": {"ωB97M-V": -6.0, "PBE0-D3(BJ)": -5.6, "r²SCAN-D4": -5.0, "ωB97M(2)": -6.5, "CCSD(T)": -6.4}, "spread_across_methods_in_powers_of_ten": 1.5, "in_ωB97M-V": {"set_by": "the products' parting", "ΔH_kJ_per_mol": 324, "log10_of_the_prefactor_of_exp(−ΔH/RT)_per_s": 19.1}}}, "species": [{"species": "GeMe3(StBu)", "name": "(tert-butanethiolato)trimethylgermane", "formula": "C7H18GeS", "spin": "singlet", "starts_relaxed": {"by the learned potential": 32, "by DFT, until clearly higher": 2}, "in_PBE0-D3(BJ)": {"bonds_to_the_centre": [{"ligand": "Me", "count": 3, "distances_Å": {"Ge–C": 1.95}, "bond_order": 0.89, "relaxed_force_constant_N_per_m": 254, "ligand's_intrinsic_charge_e": -0.24}, {"ligand": "StBu", "count": 1, "distances_Å": {"Ge–S": 2.232}, "bond_order": 0.93, "relaxed_force_constant_N_per_m": 199, "ligand's_intrinsic_charge_e": -0.22}], "angles_degrees": {"C–Ge–C": [110], "C–Ge–S": [102, 112, 113]}, "centre's_charge_e": {"intrinsic": 0.93, "Bader": 1.58}, "dipole_moment_D": 1.77, "highest_filled_level_eV": -6.34, "orbital_gap_eV": 6.03, "zero_point_energy_kJ_per_mol": 614.5, "entropy_at_298_K_J_per_mol_K": 503, "strongest_harmonic_infrared_bands_[cm⁻¹,km/mol]": [[609, 40], [843, 176], [1191, 56], [3041, 92], [3120, 44]], "atoms_Å": "Ge 0.000 0.000 0.000; C 0.903 0.173 -1.719; H 1.046 -0.817 -2.156; H 1.878 0.638 -1.573; H 0.326 0.781 -2.413; C 1.026 -1.178 1.161; H 0.512 -1.312 2.113; H 1.147 -2.151 0.683; H 2.013 -0.757 1.353; C -1.800 -0.708 -0.252; H -2.324 -0.757 0.702; H -1.724 -1.716 -0.664; H -2.381 -0.098 -0.944; C -1.145 3.067 -1.105; C -1.205 3.064 0.413; C -0.820 4.439 0.947; C -2.600 2.696 0.896; S 0.044 1.915 1.145; H -1.460 2.109 -1.520; H -0.137 3.282 -1.459; H -1.821 3.833 -1.498; H -1.543 5.183 0.600; H 0.172 4.731 0.599; H -0.817 4.450 2.038; H -2.646 2.699 1.985; H -3.328 3.420 0.517; H -2.894 1.707 0.547"}}, {"species": "GeMe3", "name": "trimethylgermanium", "formula": "C3H9Ge", "spin": "doublet", "⟨S²⟩_in_ωB97M-V": 0.751, "starts_relaxed": {"by the learned potential": 16, "by DFT, until clearly higher": 1}, "in_PBE0-D3(BJ)": {"bonds_to_the_centre": [{"ligand": "Me", "count": 3, "distances_Å": {"Ge–C": 1.962}, "bond_order": 0.94, "relaxed_force_constant_N_per_m": 238, "ligand's_intrinsic_charge_e": -0.24}], "angles_degrees": {"C–Ge–C": [110]}, "centre's_charge_e": {"intrinsic": 0.71, "Bader": 1.12}, "centre's_intrinsic_spin_population": 0.85, "dipole_moment_D": 0.63, "highest_filled_level_eV": -5.24, "orbital_gap_eV": 3.33, "zero_point_energy_kJ_per_mol": 285.1, "entropy_at_298_K_J_per_mol_K": 354, "strongest_harmonic_infrared_bands_[cm⁻¹,km/mol]": [[592, 64], [840, 120], [3043, 33], [3132, 24], [3158, 20]], "atoms_Å": "Ge 0.000 0.000 0.000; C 1.305 0.403 -1.408; H 0.815 0.469 -2.379; H 1.784 1.363 -1.193; H 2.074 -0.368 -1.454; C -1.364 1.409 0.058; H -0.885 2.368 0.274; H -2.096 1.201 0.838; H -1.881 1.484 -0.898; C 0.912 -0.106 1.733; H 1.391 0.853 1.950; H 1.676 -0.882 1.718; H 0.201 -0.328 2.529"}}, {"species": "StBu", "name": "tert-butanethiyl radical", "formula": "C4H9S", "smiles": "CC(C)(C)[S]", "spin": "doublet", "⟨S²⟩_in_ωB97M-V": 0.753}], "run_times": ["search over shapes, conformers and spins, with the learned potential OrbMol-v2, 3 runs (13 to 27 atoms): 17 to 223 s each on 4 vCPUs (AMD EPYC).", "PBE0-D3(BJ) relaxations and vibrations, in the DFT code (27 atoms): 169 s on 16 vCPUs (AMD EPYC).", "single points in four functionals, with PBE0's charges and bond orders, in the DFT code (27 atoms): 118 s on 16 vCPUs (AMD EPYC).", "PBE0-D3(BJ) relaxations and vibrations, in the DFT code, 2 runs (13 to 14 atoms): 67 to 130 s each on 4 vCPUs (AMD EPYC).", "single points in four functionals, with PBE0's charges and bond orders, in the DFT code, 2 runs (13 to 14 atoms): 63 to 138 s each on 4 vCPUs (AMD EPYC).", "CCSD(T) in a triple-zeta basis, and MP2 in a quadruple-zeta one, in the DFT code (27 atoms): 33 s on one H200.", "CCSD(T) in a triple-zeta basis, and MP2 in a quadruple-zeta one, in the DFT code, 2 runs (13 to 14 atoms): 96 to 287 s each on 16 vCPUs (AMD EPYC).", "PBE0-D3(BJ) single points of the two unrelaxed fragments, in the DFT code (14 atoms): 10 s on 8 vCPUs (AMD EPYC)."]}